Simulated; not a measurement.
{"series": "Knocking Ti, kicked with any ligands of its own, off Ti, along the normal", "what_changes": "the face and its ending, and with them the slab", "about": "These values are gathered from the members' own records, and the series may have further members that aren't given here. A pair of members is compared in the methods that have both. The methods disagree on it if two put it in opposite orders, each by more than any stated margin, and it's otherwise too close to tell if one is within that margin. Signs are counted likewise. A percentage is null where the mean size is within the margin. Agreement between methods doesn't show that they're right.", "quantities": [{"quantity": "the frozen removal energy, in eV", "methods_and_checks": ["In VASP, on few k-points. The energy to take the kicked atoms far away with every atom frozen, theirs and the slab's, as single points on the r²SCAN structure. The slab and the free atoms are each neutral, and each the lowest that a few starting spins led to. The other methods start from r²SCAN's electronic states, and only rVV10 has long-range dispersion. Nothing relaxes, so it's more than a desorption energy. It can't be measured."], "members": [{"member": "bare Ti(0001): Ti from atom 48, with 9 bonds to Ti", "note": "Its own record lists doubts.", "r²SCAN": 5.96, "r²SCAN+rVV10": 6.22, "PBEsol": 6.88, "RPBE": 5.67}, {"member": "bare Ti(10-10): Ti from atom 56, with 8 bonds to Ti", "note": "Its own record lists doubts.", "r²SCAN": 5.06, "r²SCAN+rVV10": 5.31, "PBEsol": 6.48, "RPBE": 5.28}], "agreement": {"margin": 0.1, "all methods": {"on_each_member's_sign": {"agree": 2, "disagree": 0}, "on_each_pair's_order": {"agree": 1, "disagree": 0}}, "r²SCAN+rVV10 against r²SCAN": {"on_each_member's_sign": {"agree": 2, "disagree": 0}, "on_each_pair's_order": {"agree": 1, "disagree": 0}, "mean_difference": 0.255, "mean_absolute_difference_as_percent_of_the_mean_size": 4.6, "mean_absolute_difference_in_changes_between_members_as_percent_of_their_mean_size": 1.1}, "PBEsol against r²SCAN": {"on_each_member's_sign": {"agree": 2, "disagree": 0}, "on_each_pair's_order": {"agree": 1, "disagree": 0}, "mean_difference": 1.17, "mean_absolute_difference_as_percent_of_the_mean_size": 21.2, "mean_absolute_difference_in_changes_between_members_as_percent_of_their_mean_size": 55.6}, "RPBE against r²SCAN": {"on_each_member's_sign": {"agree": 2, "disagree": 0}, "on_each_pair's_order": {"agree": 1, "disagree": 0}, "mean_difference": -0.035, "mean_absolute_difference_as_percent_of_the_mean_size": 4.6, "mean_absolute_difference_in_changes_between_members_as_percent_of_their_mean_size": 56.7}}}]}